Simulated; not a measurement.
{"formula": "C16H12FeN8", "space_group": "C2/c", "property": "Bader charges", "method": {"name": "r²SCAN+rVV10, with Bader's analysis of the density", "program": "our DFT code", "known_error": "In our tests on over 100 crystals, our DFT code's and VASP's mean charges of an element differed by 0.01 e in the median, and by about 0.3 e at most, in perchlorates, where our DFT code's match a calculation with all the electrons."}, "notes": ["Sites are numbered by element in the order of the structure's list, and are given only where an element's atoms differ by 0.05 e or more.", "A Bader charge is not an oxidation state: in a salt it's usually smaller, and in an alloy it also counts how the atoms share the space.", "Our own script averages the atoms' charges, and gives any maximum of the density on a bond between two like atoms of a non-metal or metalloid to those atoms.", "The remaining notes are on the crystal's structure and ground state.", "The gap in r²SCAN+rVV10 is typically 20 to 30% too narrow, by our tests."], "caution": "The crystal's structure or ground state is in some doubt; see the notes after the results.", "values": {"mean_charges_e": {"Fe": 1.39, "C": 0.56, "N": -1.39, "H": 0.07}, "charges_of_unlike_sites_e": {"C1": 1.74, "C2": 0.02, "C3": -0.01, "C4": -0.03, "C5": 1.74, "C6": 0.51, "C7": -0.03, "C8": 0.51, "N1": -1.47, "N2": -1.4, "N3": -1.4, "N4": -1.29, "H1": 0.03, "H2": 0.09, "H3": 0.05, "H4": 0.08, "H5": 0.08, "H6": 0.09}, "mean_basin_volumes_Å3": {"Fe": 7.8, "C": 9.9, "N": 15.8, "H": 6.3}}, "structure": {"cell": {"a": 15.967, "b": 9.352, "c": 12.361, "beta": 123.12}, "sites": [["Fe", "4c", 0.25, 0.25, 0], ["C", "8f", 0.0442, 0.172, 0.9427], ["C", "8f", 0.0549, 0.1531, 0.2697], ["C", "8f", 0.1101, 0.2885, 0.3345], ["C", "8f", 0.1062, 0.3516, 0.4338], ["C", "8f", 0.1166, 0.1682, 0.7169], ["C", "8f", 0.1523, 0.4817, 0.4841], ["C", "8f", 0.1657, 0.3597, 0.2952], ["C", "8f", 0.2098, 0.4899, 0.3497], ["N", "8f", 0.047, 0.135, 0.5991], ["N", "8f", 0.1274, 0.2044, 0.9871], ["N", "8f", 0.1829, 0.1928, 0.8221], ["N", "8f", 0.2017, 0.4468, 0.9412], ["H", "8f", 0.0584, 0.1345, 0.1849], ["H", "8f", 0.0667, 0.3005, 0.4719], ["H", "8f", 0.0929, 0.0623, 0.3346], ["H", "8f", 0.1486, 0.4662, 0.0595], ["H", "8f", 0.1738, 0.3147, 0.2205], ["H", "8f", 0.2517, 0.4516, 0.8188]], "relaxed_in": "r²SCAN+rVV10", "starting_structure": "a measured one from the Crystallography Open Database"}, "ground_state": {"method": "r²SCAN+rVV10", "program": "our DFT code", "energy_above_hull_meV_per_atom": 237, "magnetic_order": "none"}, "notes_on_the_results": {"notes": ["The basins leave out 5% of the cell, where the density is under 0.001 electrons per bohr³.", "The remaining notes are on the crystal's structure and ground state.", "Its volume ends 11% smaller than in the measured structure from which it began. The calculation leaves out thermal and zero-point expansion.", "An atom of Fe has a shortest bond of 1.92 Å, against 2.15 in the starting structure. So it may have ended in a lower spin state than the real crystal's, and then the structure, moments and gap aren't the real one's."]}, "run_times": {"this_property": ["Our DFT code, r²SCAN+rVV10 single point with Bader charges (74 atoms, 48 k-points): 51 s on 16 vCPUs (AMD EPYC)."]}}